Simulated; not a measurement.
{"film": "amorphous In–Ga–Zn oxide (In:Ga:Zn = 2:3:1)", "defect": "an oxygen vacancy", "method": "Plane-wave PAW DFT in VASP 6.6.1, with the potentials In_d, Ga_d_GW, Zn, O and H, at 450 eV, in a periodic amorphous cell of about 72 metal atoms, made self-consistent at the one k-point (¼, ¼, ¼). Each run begins with a rough one in PBEsol, which in a charged cell gives a BRMIX warning, as it starts from neutral atoms. Every run is a single point at a structure that r²SCAN relaxed in our DFT code, in a cell that a learned potential had quenched. A defect's structure is a minimum from a search about one site. It needn't be the lowest there, nor its charge the stable one. The cell has one defect for about 100 O, and a uniform background cancels any charge. Its O are matched to the perfect film's by the least movement, which also names any vacant site, and a distance from the defect is from the nearest of that site and its H. r²SCAN and LAK are meta-GGAs, and HSE06 is a screened hybrid. A shift is a core electron's binding energy, as XPS sees it, less its element's mean in the perfect cell. An initial-state shift has no hole, and is that of the depth of r²SCAN's 1s level, for the metals too. A shift with the hole comes from the cost in total energy of taking an electron from one atom's O 1s, In 3d, Ga 2p or Zn 2p shell and out of the cell, while the valence electrons relax, without spin, and the atoms and the other core electrons are held. That cost less the 1s level's depth is set against its mean over eight O, or two atoms of that metal, drawn at random from the perfect cell, and the difference is added to the initial-state shift. A defect's cell is aligned with the perfect one on the levels of the half of the atoms that lie furthest from the defect. The atoms described are any hydroxyl's O, the nearest metal to any H on metal and, where electrons are trapped, the nearby metal or pair of metals whose spheres gain most s electrons in r²SCAN. Beside an H, those must also match the metals that hold the electrons in our DFT code. If that leaves no O or no metal, the most changed one is added, which is that within 4 Å whose 1s level the defect moves most, up or down. In, Ga and Zn count as bonded to O within 2.65, 2.35 and 2.5 Å, and to H within 2.45, 2.2 and 2.25, and H to O within 1.3.", "film's_making": "The film is modelled by 8 cubic, periodic and stoichiometric cells of 174 atoms, with no surface and no hydrogen of their own. A learned potential cooled each from a melt, at 10 K/ps from 1,900 to 700 K, at no pressure. r²SCAN relaxed the cells to zero pressure, though a cube keeps a shear stress of about 1 GPa, and aged them: it put a vacancy (neutral, and +2) or a proton at each O, or a hydride beside each metal atom, relaxed, undid that and relaxed again, and kept any form that was over 0.04 eV lower with no O–O or metal–metal bond. A wider search can still find lower ones. A sputtered or ALD film isn't made so, and its structure may differ.", "known_errors": "An initial-state shift can have the wrong sign beside a defect: in our first 450 or so defects, r²SCAN's hole added 0.4 to 1.0 eV at a hydroxyl, and took 0.3 to 1.0 eV from a metal with trapped electrons, 0.2 ± 0.1 from a hydride's metal and 0.1 ± 0.2 from an O beside a vacancy. Beside a charged defect that was alone, with no free carriers, the shifts would be roughly 0.2 eV higher for each positive charge and lower for each negative one, which can be 100% of them, and that isn't added. The few drawn atoms leave the zero of the shifts with a hole unsure by about 0.04 eV, or 8% of a shift of 0.5 eV. In five defects' cells, a cutoff of 600 eV or four k-points moved r²SCAN's shifts by at most 0.01 eV, or 2% of their mean size. Between gases, such shifts were within about 5% of those of PySCF with all electrons, though each metal had only two or three gases. No larger cell was tried, and no second code has repeated a film.", "lab_check": "Against hydroxyls' measured O 1s shifts in eight crystalline hydroxides and oxyhydroxides, r²SCAN's were 14% (0.16 eV) off on average, mostly too small, which passes our bar of 25%. LAK's and HSE06's were 12% off. In amorphous InGaZnO₄, ZnGa₂O₄ and ZnAl₂O₄, seven separations of O 1s from a metal's line, less the same in that metal's own oxide, were 92% (0.23 eV) off in r²SCAN, which misses that bar, though the sources themselves scatter by 0.1 to 0.3 eV. The shifts of metal–metal bonds in GaSe and InSe had the right sign and were 33% too small, but are too few for a test. No shift at a vacancy or a hydride was checked.", "series": "XPS shifts: oxygen vacancies in amorphous In–Ga–Zn oxide (In:Ga:Zn = 2:3:1)", "cell": {"name": "cell 1, site 167", "atoms_with_no_defect": "In24 Ga36 Zn12 O102", "side_Å": 13.03, "film's_density_g/cm³": 5.81}, "charge": "0", "metals_about_the_vacant_site_in_the_perfect_film": "InGa3", "atoms_within_4_Å_of_the_defect_or_described_below,_by_their_numbers_in_this_cell,_xyz_in_Å": "the vacant site: 0.00 0.00 0.00; In 7: -0.95 -0.61 1.37; O 166: 1.72 -0.44 -0.72; Ga 55: -1.54 0.97 -0.80; Ga 46: 1.58 1.42 -0.75; Ga 56: 0.51 -1.34 -1.80; O 120: -0.08 2.11 -0.93; O 129: -1.11 -0.46 -2.03; O 152: 0.21 -2.31 2.00; O 94: -3.19 0.85 0.11; O 145: -0.10 -3.04 -1.36; O 171: 2.72 2.00 0.60; O 111: -2.63 -2.01 1.15; Zn 68: 2.21 -1.67 2.18; Zn 69: 0.51 -3.47 0.43; O 158: -1.69 0.22 3.11; O 72: 1.62 -0.18 3.26; Zn 70: 3.32 -1.71 -0.54; O 100: 2.56 1.94 -2.24", "about_this_form": ["In r²SCAN this form's highest filled level lies 0.3 to 0.7 eV under the conduction edge. "], "atoms": [{"line": "O 1s of atom 100", "is": "the most changed O within 4 Å", "neighbours_(and_how_many_O_each_metal_has)": "Ga at 1.85 Å (4 O), Ga at 1.86 Å (4 O), In at 2.13 Å (5 O)", "from_the_defect_Å": 3.92, "in_the_perfect_film": "Ga at 1.81 Å (4 O), Ga at 1.92 Å (5 O), In at 2.12 Å (6 O)", "moved_from_there_Å": 0.2, "initial-state_shift_in_r²SCAN_eV": 0.23, "of_which_the_change_from_the_perfect_film_eV": 0.7, "shift_with_the_hole_eV": {"r²SCAN": 0.4, "LAK": 0.43, "HSE06": 0.43}}, {"line": "In 3d of atom 7", "is": "a metal with a share of the trapped electrons", "neighbours": "O at 2.08, 2.15 and 2.20 Å; nearest metal Ga at 2.75 Å", "from_the_defect_Å": 1.77, "in_the_perfect_film": "O at 2.01, 2.04, 2.08, 2.21 and 2.32 Å; nearest metal Zn at 3.16 Å", "moved_from_there_Å": 0.47, "s_electrons_gained_in_r²SCAN": 0.2, "initial-state_shift_in_r²SCAN_eV": -0.25, "of_which_the_change_from_the_perfect_film_eV": 0.07, "shift_with_the_hole_eV": {"r²SCAN": -0.92, "LAK": -0.94, "HSE06": -0.99}}], "other_atoms_within_4_Å": {"columns": "the atom (and its neighbours), its distance from the defect in Å, its initial-state shift in r²SCAN, and the change in that from the perfect film, in eV", "rows": ["O 166 (Ga2Zn, was InGa2Zn) 1.92 0.57 0.48", "Ga 55 (4 O, was 5 O) 1.99 0.34 0.42", "Ga 46 (4 O, was 5 O) 2.25 0.07 0.26", "Ga 56 (4 O, was 5 O) 2.30 0.28 0.24", "O 120 (Ga2Zn) 2.31 0.06 0.47", "O 129 (Ga3) 2.36 0.74 0.53", "O 152 (InGaZn2) 3.06 -0.13 0.02", "O 94 (In2Ga) 3.30 -0.11 -0.06", "O 145 (InGaZn2) 3.34 0.43 0.39", "O 171 (Ga3) 3.43 0.58 0.10", "O 111 (In3) 3.50 -0.48 -0.04", "Zn 68 (5 O) 3.53 0.42 -0.17", "Zn 69 (4 O) 3.53 0.24 0.07", "O 158 (In3) 3.55 -0.62 -0.23", "O 72 (Ga2Zn, was InGaZn) 3.64 -0.65 -0.18", "Zn 70 (4 O) 3.77 0.52 0.13"]}, "initial-state_shifts_in_r²SCAN_of_the_cell's_101_O": {"mean_change_from_the_perfect_film_of_the_11_within_4_Å_eV": 0.2, "greatest_eV": {"here": 1.21, "at_the_same_sites_in_the_perfect_film": 1.22}, "number_over_+0.8_eV": {"here": 4, "at_the_same_sites_in_the_perfect_film": 3}}, "mean_seconds_for_one_hole_on_16_vCPUs,_with_the_last_two_starting_from_r²SCAN's_orbitals": {"the start in PBEsol": 381, "r²SCAN": 588, "LAK": 698, "HSE06": 3465}, "run_times": ["r²SCAN ground state, with core levels and field gradients, in VASP, 2 runs (173 to 174 atoms): 422 to 530 s each on 16 vCPUs (AMD EPYC).", "single points with a core hole in r²SCAN, then LAK, then HSE06, in VASP, 2 runs (173 atoms): 4,834 to 5,432 s each on 16 vCPUs (AMD EPYC).", "LAK ground state, with core levels and field gradients, in VASP (173 atoms): 1,147 s on 16 vCPUs (AMD EPYC).", "HSE06 ground state, with core levels and field gradients, in VASP (173 atoms): 2,831 s on 16 vCPUs (Intel Xeon)."]}